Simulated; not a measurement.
{"property": "adsorption energy", "adsorbate": "acetone", "adsorbate_name": "acetone", "adsorbate_formula": "C3H6O", "surface": "TiN(111), with a full layer of NH in the places of the next N", "series": ["Adsorption of aldehydes and ketones on TiN(111), with a full layer of NH in the places of the next N, changing the groups on the carbonyl", "Adsorption of acetone on TiN(111), changing how the surface is ended"], "definition": "The energy of the slab with one adsorbate, less those of the relaxed clean slab and the free adsorbate, so that a negative one means binding. It has no zero-point, thermal or spin–orbit term.", "method": "Plane-wave PAW DFT, with a dipole correction and Gaussian smearing of 0.2 eV, extrapolated to none. r²SCAN+rVV10 relaxed the slabs at a cutoff of 570 eV with a shifted 2×2 mesh, and their energies are single points with a shifted 3×3 mesh. rev-vdW-DF2 and vdW-DF2 each relaxed the lowest structure and its references again, with no search of its own (so a looser form may be lower in it) and with the slab scaled to its own lattice, at 510 eV (570 for vdW-DF2). The free adsorbate is in a box, at Γ with 0.01 eV of smearing, relaxed from a conformer that the learned potential OrbMol chose. The DFT code's cutoffs are the middle of a smooth edge, and its single points have its search for lower electronic states. The slab's runs have no spin.", "slab": "The slab was cut from the bulk crystal, with 7 atomic layers, of which 4 are Ti. The lowest 3 are held at the bulk's places. A held layer of O covers its back. Its cell has 48 Ti, 48 N, 12 H and 12 O, and one adsorbate on one side, which is 1.08 per nm².", "search": "The learned potential PET-MAD with D3 and another learned potential proposed poses from 240 starts and 48 further moves. DFT took a few steps in 10 trials, and went on to relax 4. The search was for the whole molecule, and didn't look for its reactions, whose products may lie much lower. Starts were put in contact, so a barrier may lie between the gas and a structure here.", "known_errors": "This sort of face wasn't checked against measurements. On others r²SCAN+rVV10 mostly bound small adsorbates too strongly, with mean errors of 23% for atoms, radicals and CO on bare metals, 31% for other molecules there and 41% on bare conducting compounds. Against the RPA on its own structures, on Cu, Ru, Mo and TiN, r²SCAN+rVV10 bound molecules more strongly by 0.42 eV on average (44%, in 38 cases), and atoms and radicals by 0.45 eV (12%, in 17). rev-vdW-DF2 did so by 21% and 13%. In 70 random cases, two searches that were at least as thorough as this one differed by over 0.05 eV in five (by up to 1.2 eV, or about 50%), and in a sixth only one of them found a minimum with the molecule whole. So a lower structure is missed in a few per cent or more. In 25 cases, 1.3 to 2 times the area moved the energy by 0.02 eV on average (1%), and 0.19 at most. On ten metallic faces two more held layers moved CO's and O's energies by 0.06 eV on average (2%), and by 0.13 at most.", "notes": ["The full, ordered layer is an idealised ending."], "adsorption_energy_eV": {"r²SCAN+rVV10": -0.43, "rev-vdW-DF2": -0.36, "vdW-DF2": -0.38}, "agreement": "The 3 functionals agree on the sign. They span 0.07 eV, or 16% of r²SCAN+rVV10's value.", "in_r²SCAN+rVV10": {"geometry": {"about": "A bond here is a distance within 0.4 Å of the sum of two covalent radii, or 0.3 Å with H.", "binding": "No atom of it is within bonding distance of the surface, and it has no ordinary hydrogen bond.", "pair_that_comes_nearest_to_a_bond_ang": {"adsorbate H to surface H": 2.1}, "height_of_its_lowest_O_over_the_outermost_N_ang": 2.95, "largest_move_in_the_slab_but_for_H_ang": {"Ti": 0.03}, "shortest_distance_to_its_periodic_images_ang": 6.7}, "parts_of_the_energy_eV": {"straining_the_slab": 0.05, "straining_the_adsorbate": 0.02, "joining_the_two_in_those_shapes": -0.5}, "rVV10's_term_within_the_whole_eV": -0.28, "bader_charges_e": {"net_on_the_adsorbate's_atoms": -0.02}, "dipole_of_the_free_adsorbate_debye": 3.07, "work_function_clean_and_covered_eV": [2.49, 2.45], "structure": {"about": "In Å, from the slab's nearest atom, with z along the outward normal.", "cell_ang": [[10.347, 0.0, 0.0], [-5.174, 8.961, 0.0], [0.0, 0.0, 31.0]], "adsorbate": ["C -1.40 1.26 2.17", "C -2.23 0.01 2.12", "C -1.49 -1.30 2.21", "O -3.43 0.05 1.95", "H -0.55 1.18 2.86", "H -1.00 1.44 1.17", "H -2.02 2.12 2.44", "H -0.90 -1.43 1.29", "H -2.19 -2.13 2.29", "H -0.79 -1.30 3.04"], "nearest_atoms_of_the_slab": ["H 0.00 0.00 0.00", "H -0.10 3.08 0.01", "H -0.10 -3.07 0.01", "H -2.91 1.48 -0.01", "H -2.89 -1.47 0.00", "H -5.24 0.01 0.01", "N -0.12 0.01 -1.00", "N -2.73 1.50 -1.00", "N -0.13 3.01 -1.00", "N -0.13 -2.98 -1.00", "N -2.73 -1.48 -1.01", "H -2.73 -4.48 0.01", "H -2.73 4.48 0.01", "N -5.30 0.01 -1.01", "H 2.48 -1.50 0.01", "Ti -1.85 0.02 -2.05", "H 2.48 1.50 0.01", "Ti 0.74 1.52 -2.08", "Ti -1.85 2.99 -2.06", "Ti 0.74 -1.49 -2.08", "Ti -1.85 -2.96 -2.06"]}}, "as_the_other_functionals_relaxed_it": {"rev-vdW-DF2": {"lattice_longer_by_percent": 0.1, "distance_from_its_O_to_H_ang": 2.35}, "vdW-DF2": {"lattice_longer_by_percent": 2.5, "distance_from_its_O_to_H_ang": 2.43}}, "orbital_levels_from_the_vacuum_eV": {"about": "An empty level within 1.2 eV of the vacuum is left out.", "r²SCAN+rVV10": {"free_adsorbate": {"highest_filled": -5.9, "lowest_empty": -1.28}}}, "runs_below": "They are those on the slab with its adsorbate, and any that ran out of memory. The references' had like inputs, and are left out with their warnings. The first steps were stopped after six on purpose, which the DFT code can call a failure.", "run_times": ["relaxations with a learned potential, and not DFT (130 atoms): 34 s on one shared H100.", "search for poses with the learned potential PET-MAD-S 1.6.0 and D3 (130 atoms): 1,342 s on 16 vCPUs (AMD EPYC).", "r²SCAN+rVV10 first steps from several poses in the DFT code, 3 runs (130 atoms): 768 to 893 s each on 8 vCPUs (AMD EPYC).", "r²SCAN+rVV10 relaxation, 4 runs (130 atoms): 75 to 309 s each on 8 vCPUs (AMD EPYC, Intel Xeon).", "run in the DFT code that needed more memory, 2 runs: 398 to 1,050 s each on 8 vCPUs (AMD EPYC).", "r²SCAN+rVV10 single point (130 atoms): 368 s on 16 vCPUs (AMD EPYC).", "r²SCAN+rVV10 single point, 2 runs (130 atoms): 484 to 621 s each on 8 vCPUs (AMD EPYC).", "rev-vdW-DF2 relaxation (130 atoms): 1,030 s on 8 vCPUs (Intel Xeon).", "rev-vdW-DF2 single point (130 atoms): 436 s on 8 vCPUs (Intel Xeon).", "vdW-DF2 relaxation (130 atoms): 507 s on 8 vCPUs (AMD EPYC).", "vdW-DF2 single point (130 atoms): 121 s on 16 vCPUs (Intel Xeon)."]}